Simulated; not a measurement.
{"formula": "CsCeMnTe3", "space_group": "Cmcm", "property": "magnetic ordering temperature, exchange couplings and magnons", "method": {"name": "r²SCAN+rVV10 fit to collinear orders' energies, with a classical Monte Carlo", "program": "The DFT code and UppASD 6.0.2", "known_error": "On insulators in our tests, it came within a quarter of the measured ordering temperature for 8 of 17, and was mostly too high."}, "notes": ["These values belong to the calculated collinear order, which may well not be the real one, and another order would have others.", "The couplings are from the energies of collinear orders, with the relaxed crystal held. 14 runs were made, in cells of up to 24 atoms. The k-meshes have 20 to 40 points.", "The Curie–Weiss temperature is much rougher than an ordering temperature, and can have the wrong sign where couplings compete.", "For Cr, Mn, Fe and Ni, r²SCAN's couplings are about 1.2 to 2.2 times too strong (judging by Alaei et al., arXiv:2504.15764). Classical spins order too low, which partly hides that in the temperature.", "The remaining notes are on the crystal's structure and ground state.", "r²SCAN leaves the 4f electron of trivalent Ce at the Fermi level, which can make an insulator a metal. A partly filled 4f shell has several states in r²SCAN, and a calculation can end in one that is up to 0.1 eV per atom above the lowest.", "r²SCAN+rVV10 can choose the wrong magnetic order, or give one to a crystal that really has none."], "caution": "Some of these results are doubtful; see the notes after them.", "values": {"neel_temperature_K": null}, "structure": {"cell": {"a": 4.575, "b": 16.545, "c": 12.127}, "sites": [["Cs", "4c", 0, 0.258, 0.25], ["Ce", "4a", 0, 0, 0], ["Mn", "4c", 0, 0.5401, 0.25], ["Te", "4c", 0, 0.943, 0.25], ["Te", "8f", 0, 0.3727, 0.5614]], "relaxed_in": "r²SCAN+rVV10", "starting_structure": "a calculated one from the Open Quantum Materials Database"}, "ground_state": {"method": "r²SCAN+rVV10", "program": "dft", "energy_above_hull_meV_per_atom": 0, "magnetic_order": "antiferromagnetic"}, "notes_on_the_results": {"notes": ["Those differ slightly, which adds to the error of any difference between the runs, and can by itself fail a check.", "Because of the f moments of Ce, none of the figures below is given as a value.", "They are fitted to E = −Σ J e·e over pairs of unit vectors, so a positive J favours parallel spins. There are 8 couplings, out to 8.2 Å, which take in those of longer bonds. Of the couplings, 2 are too small to tell from none, and taken as none. The fit has no separate term for one bond within that reach, at 7.53 Å, so its coupling is either missing or taken in by others. The fit misses the energies by 0.11 meV per spin, where those energies span 26 meV per spin. The spins are Ce 1.0 and Mn 5.0 μB, by the orders' net moments. Spin–orbit coupling is left out, and the functional describes the f moments of Ce badly, so what follows may be far from the truth.", "The chief couplings in meV, each with the first atom's number of such neighbours and how their spins lie: Ce–Mn +3.4 (4 at 3.86 Å, half opposed); Ce–Ce −0.26 (2 at 4.57 Å, opposed), −0.34 (2 at 6.06 Å, opposed); Mn–Mn −11.5 (2 at 4.57 Å, opposed), −2.6 (2 at 6.21 Å, parallel), −3.4 (4 at 7.71 Å, opposed).", "All of one atom's couplings add up to: Ce +1.21, Mn +31.3 meV. In such a sum each counts as positive where it favours this order. In the model, parallel spins lie 12 meV per spin above this order, with the structure held.", "Cooled in UppASD, the model ends in a spiral or canted state, 0.26 meV per spin below this order. That gain is 3.1% of the cooled state's energy. In that state the Ce–Mn pairs at 3.86 Å that are opposed in this order have a mean cosine of +0.19, and the Ce–Mn pairs at 3.86 Å that are parallel in this order have a mean cosine of +0.18.", "In a classical Monte Carlo (UppASD) the cooled state orders at 46 K, against 121 K in mean field. That state isn't the collinear order that was calculated. In one direction its order has next to no stiffness, since its layers or chains are hardly coupled or since couplings cancel, and a lone layer or chain of such spins never quite orders. So the Monte Carlo's figure is only an estimate: the temperature at which the order spreads across the finite sample that was simulated, or across one of its layers. Whether and where the real crystal orders would depend on its anisotropy and on quantum fluctuations, which are left out. The Curie–Weiss temperature is −135 K for these classical spins.", "With the same couplings, quantum spins that all had one S would have mean-field and Curie–Weiss temperatures (S + 1)/S times as large as these classical ones. But the model's moments differ in size, and if the real spins do too, no such factor holds.", "The remaining notes are on the crystal's structure and ground state.", "Beside the open 4f shell of trivalent Ce, the gap in r²SCAN+rVV10 usually opens at the 4f levels, and one of this size was typically a third of HSE06's in our tests."]}, "run_times": {"this_property": ["r²SCAN+rVV10 single point, 9 runs (spin-polarised): from 70 s (12 atoms, 40 k-points) to 6.7 min (24 atoms, 20 k-points) on 16 vCPUs, summing to 32 min.", "r²SCAN+rVV10 single point, 3 runs (12 atoms, 40 k-points, spin-polarised): 3.8 to 6.6 min each on 4 vCPUs (Intel Xeon), summing to 15 min.", "r²SCAN+rVV10 single point, 2 runs (24 atoms, 20 k-points, spin-polarised): 49 s to 1.7 min each on 16 vCPUs (Intel Xeon).", "UppASD, classical Heisenberg Monte Carlo temperature scan with the model's ground state (8 spins and 40 couplings per cell, supercells of some thousands of spins): 1.9 min on 16 vCPUs (AMD EPYC).", "Together these used 11 vCPU-hours."]}}